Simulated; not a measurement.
{"formula": "K8In11", "space_group": "R-3c", "property": "relaxed structure and formation energy", "method": {"name": "r²SCAN", "program": "dft", "known_error": "On alloys and other crystals with few anions or none in our tests, it missed measured formation enthalpies by 0.05 eV per atom and volumes by 1.5% on average. Its competing phases and elements may have used any of our builds. Put on one zero, their energies agreed within 0.13 meV per atom in nine of ten, but about one magnetic run in fifty ended in another state."}, "notes": ["A learned potential took the relaxation's first steps, and DFT finished it. No distortion of lower symmetry was looked for, except any that an order of spins or orbitals brings, so the crystal may be unstable against one.", "The hull is built from a list of measured and predicted phases of these elements, in the same method. Most of those were relaxed by a learned potential and then loosely by DFT, which in a few left the potential's cell as it was.", "The states at the Fermi level are averaged over about 0.1 eV.", "A label such as K1 counts that element's sites, in the structure's order.", "The formation energy is relative to bcc K and tetragonal In.", "Our list of phases has no other structure of this formula, so none was compared."], "values": {"formation_energy_eV_per_atom": -0.266, "energy_above_hull_meV_per_atom": 0, "cohesive_energy_eV_per_atom": 2.01, "band_gap_eV": 0.0, "states_at_fermi_level_per_eV_per_atom": 0.43, "unenhanced_sommerfeld_coefficient_mJ_per_K2_per_mol_of_atoms": 1.02, "density_g_per_cm3": 3.55, "volume_Å3_per_atom": 38.79, "magnetic_order": "none", "dimensions_of_bonding": 3, "is_polar": false, "nearest_neighbours_Å": {"In–In": 2.96, "K–In": 3.61}, "neighbours": {"K1": "9 In (3 at 3.76, 3 at 4.05 and 3 at 4.12 Å) and 6 K (3 at 4.37 and 3 at 4.51 Å)", "K2": "7 In at 3.61 to 3.99 Å and 5 K at 4.06 to 4.51 Å", "In1": "6 In (3 at 3.06 and 3 at 3.27 Å) and 6 K (3 at 3.89 and 3 at 3.99 Å) [icosahedron]", "In2": "8 In at 2.96 to 3.61 Å and 4 K (2 at 3.61 and 2 at 4.12 Å) [distorted icosahedron]", "In3": "4 In at 2.96 to 3.09 Å and 6 K at 3.68 to 4.05 Å"}, "lowest_mixture_of_other_formulas": [{"formula": "K2In3", "space_group": "I4/mmm", "share_of_atoms": 0.789, "formation_energy_eV_per_atom": -0.267, "structure_is_by_analogy": true}, {"formula": "KIn", "space_group": "Cmce", "share_of_atoms": 0.21, "formation_energy_eV_per_atom": -0.24, "structure_is_by_analogy": true}], "energy_above_that_mixture_meV_per_atom": -5}, "structure": {"cell": {"a": 10.021, "c": 50.842}, "sites": [["K", "12c", 0, 0, 0.0795], ["K", "36f", 0.0307, 0.2968, 0.1451], ["In", "12c", 0, 0, 0.2003], ["In", "18e", 0.7923, 0, 0.25], ["In", "36f", 0.01, 0.2941, 0.2196]], "relaxed_in": "r²SCAN", "before_relaxation": {"source": "a calculated one from the Materials Project", "space_group": "R-3c", "cell": {"a": 10.133, "c": 51.459}, "sites": [["K", "12c", 0, 0, 0.0794], ["K", "36f", 0.0335, 0.2962, 0.1451], ["In", "12c", 0, 0, 0.2001], ["In", "18e", 0.7898, 0, 0.25], ["In", "36f", 0.0092, 0.2941, 0.2194]]}}, "notes_on_the_results": {"notes": ["The relaxed crystal is itself among the listed phases, one from the Materials Project, and the Materials Project or the COD lists a sample in its space group.", "No lower state came from starting with parallel or opposed spins.", "Its Fermi level lies about 0.3 eV above a gap of about 0.5 eV, with 2 electrons between them for every 38 atoms."]}, "run_times": {"relaxation_and_ground_state": ["The learned potential PET-MAD, first guess at the structure, which DFT may not use (38 atoms): 12 s on 4 vCPUs (Intel Xeon).", "r²SCAN single point, 11 runs: from 10 s (38 atoms, 36 k-points, light settings) to 2.0 min (76 atoms, 18 k-points, spin-polarised, light settings) on 16 vCPUs, summing to 9.8 min.", "r²SCAN relaxation, 2 runs (38 atoms): 24 s (64 k-points, 3 steps) and 33 s (32 k-points, 6 steps) on 16 vCPUs (AMD EPYC).", "r²SCAN single point with band energies (38 atoms, 32 k-points, bands at 39 k-points): 49 s on 16 vCPUs (AMD EPYC).", "Together these used 3.1 vCPU-hours."]}}